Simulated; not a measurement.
{"material": "amorphous Hf₀.₈Al₀.₂O₁.₉ on monolayer WSe₂", "family": "amorphous insulators on monolayer channels", "design": {"channel": "WSe2", "host": "Hf", "guest": "Al", "share": 0.2, "nitrogen": 0}, "what": "one cell of amorphous Hf₀.₈Al₀.₂O₁.₉", "formula": "Al8Hf32O76", "method": "Quenched from the melt with the learned potential PET-MAD, which also gave the vibrations, and relaxed with its cell in r²SCAN (our DFT code). The gap with vibrations is from one snapshot, so its difference from the gap at rest is noisy. A gap is at Γ. It passes over one filled level for every 20 anions, and up to as many empty ones that are spread over fewer than ten atoms. The optical permittivity is from r²SCAN in VASP.", "check_against_measurements": {"summary": "This method failed its check, against 20 barriers for holes by photoemission on MoS₂ and WS₂ of one or more layers. A change of insulator was 1.31 eV off (root mean square), where 0.5 was allowed and predicting no change gives 1.28. The values were 1.0 eV off, and the worst, one each of TiO₂ and ZnO, 2.5 eV. Three changes of channel on silica were 0.95 eV off, against 0.57. Six conduction edges by internal photoemission were from 0.4 eV too low to 1.4 eV too high. These figures are from before hydrogen was tethered to the anions in the melt. The channel's gap, which the barrier for electrons subtracts, is unchecked, as are the density, the permittivity and the bonds.", "properties": {}}, "caveats": ["By our own rule, a cell is partly crystallised if its cations' strongest Bragg peak is over half a perfect crystal's. Glassy ones have 0.15 to 0.4 of it, and some lie between.", "The hybrid's gaps of these glasses can miss those of real films by about 2 eV either way. Silica's is 9.9 eV against a measured 8.9 (Afanas'ev and Stesmans, 2000)."], "quench_ps": 13.8, "partly_crystallised": false, "density_g_cm3": 7.54, "optical_permittivity_zz": 3.611, "gap_ev": {"r2scan": 4.826, "hse06": 5.817, "dielectric_dependent_pbe0": 6.848, "dielectric_dependent_pbe0_with_vibrations": 6.465}, "cations": {"Al": {"anions_around": 4.625, "median_bond_angstrom": 1.8}, "Hf": {"anions_around": 6.469, "median_bond_angstrom": 2.113}}, "largest_force_left_ev_angstrom": 0.035, "structure_from_learned_potential": {"lattice_angstrom": [[11.66, 0.0, 0.0], [0.0, 11.66, 0.0], [0.0, 0.0, 11.66]], "sites_fractional": [["Al", 0.4413, 0.9368, 0.2351], ["O", 0.5618, 0.1769, 0.6563], ["O", 0.7979, 0.3298, 0.3115], ["O", 0.8652, 0.4369, 0.0209], ["O", 0.0263, 0.8286, 0.8804], ["O", 0.3612, 0.2052, 0.3832], ["Hf", 0.5307, 0.521, 0.4621], ["Al", 0.6548, 0.3755, 0.2734], ["O", 0.9862, 0.5608, 0.2591], ["Hf", 0.2617, 0.8172, 0.3668], ["O", 0.2776, 0.7164, 0.0012], ["O", 0.7909, 0.087, 0.3184], ["Hf", 0.2187, 0.8764, 0.6409], ["Hf", 0.7134, 0.1234, 0.1739], ["O", 0.249, 0.4913, 0.1857], ["O", 0.2927, 0.385, 0.9592], ["O", 0.7516, 0.2988, 0.5947], ["Hf", 0.5254, 0.1819, 0.826], ["O", 0.6779, 0.0451, 0.785], ["O", 0.1457, 0.1448, 0.793], ["Hf", 0.5796, 0.5244, 0.7814], ["Al", 0.9329, 0.2999, 0.0325], ["O", 0.5514, 0.0368, 0.2401], ["O", 0.5539, 0.3516, 0.8523], ["Al", 0.2519, 0.1779, 0.6895], ["Hf", 0.6329, 0.8459, 0.7978], ["O", 0.177, 0.1666, 0.5371], ["O", 0.6672, 0.4064, 0.1194], ["O", 0.1268, 0.3828, 0.3655], ["O", 0.0257, 0.3368, 0.1541], ["O", 0.3037, 0.9744, 0.2994], ["O", 0.9468, 0.0752, 0.8667], ["O", 0.8056, 0.855, 0.2597], ["O", 0.9902, 0.4059, 0.6988], ["Hf", 0.0944, 0.9891, 0.857], ["Hf", 0.5119, 0.8472, 0.4866], ["O", 0.4721, 0.0224, 0.4649], ["O", 0.6857, 0.8991, 0.4715], ["O", 0.5977, 0.5182, 0.297], ["Hf", 0.9297, 0.5931, 0.0715], ["Hf", 0.5213, 0.1654, 0.3607], ["O", 0.0696, 0.9612, 0.6729], ["Hf", 0.7055, 0.3692, 0.9489], ["O", 0.535, 0.4301, 0.6206], ["O", 0.9614, 0.7592, 0.1387], ["O", 0.4159, 0.8811, 0.0991], ["Hf", 0.8261, 0.4488, 0.6362], ["Al", 0.3037, 0.6257, 0.1245], ["O", 0.1159, 0.7159, 0.3925], ["O", 0.143, 0.7254, 0.6866], ["Al", 0.8051, 0.9472, 0.3812], ["Hf", 0.9548, 0.7514, 0.3172], ["Hf", 0.0678, 0.5687, 0.6765], ["Hf", 0.6685, 0.0374, 0.6035], ["O", 0.4513, 0.8183, 0.3288], ["Hf", 0.8305, 0.2192, 0.4547], ["O", 0.1969, 0.0013, 0.9902], ["O", 0.7397, 0.9887, 0.0723], ["Hf", 0.8869, 0.7494, 0.813], ["Hf", 0.749, 0.7059, 0.5618], ["Hf", 0.783, 0.078, 0.9237], ["O", 0.6268, 0.5374, 0.9523], ["Hf", 0.998, 0.2438, 0.7923], ["O", 0.9792, 0.1987, 0.6251], ["O", 0.9933, 0.183, 0.4099], ["O", 0.3068, 0.0353, 0.6401], ["O", 0.5572, 0.9061, 0.6539], ["O", 0.9251, 0.3859, 0.4817], ["O", 0.5698, 0.344, 0.4222], ["O", 0.2697, 0.6914, 0.2537], ["O", 0.4385, 0.0578, 0.9009], ["O", 0.833, 0.6867, 0.9629], ["O", 0.7762, 0.8785, 0.9014], ["O", 0.4914, 0.8165, 0.8967], ["O", 0.0011, 0.6211, 0.839], ["O", 0.2032, 0.3314, 0.6725], ["Hf", 0.3154, 0.4104, 0.7957], ["O", 0.4154, 0.5444, 0.789], ["O", 0.1334, 0.512, 0.5296], ["Hf", 0.9657, 0.4, 0.3032], ["Hf", 0.7884, 0.8138, 0.0909], ["O", 0.1918, 0.538, 0.796], ["O", 0.8899, 0.6262, 0.6556], ["O", 0.845, 0.1871, 0.0837], ["O", 0.7833, 0.6284, 0.165], ["O", 0.5974, 0.2421, 0.2273], ["O", 0.6269, 0.7579, 0.0851], ["O", 0.7892, 0.8326, 0.6833], ["O", 0.058, 0.3118, 0.9434], ["O", 0.9525, 0.9137, 0.413], ["O", 0.4539, 0.6269, 0.1033], ["O", 0.8448, 0.6974, 0.4282], ["O", 0.1029, 0.5679, 0.0238], ["O", 0.5723, 0.6884, 0.508], ["Hf", 0.3444, 0.933, 0.9472], ["Hf", 0.0189, 0.0437, 0.5221], ["O", 0.3386, 0.8099, 0.5244], ["O", 0.3631, 0.538, 0.4266], ["O", 0.835, 0.055, 0.5418], ["O", 0.7457, 0.4489, 0.7844], ["Hf", 0.0879, 0.3251, 0.5353], ["O", 0.7139, 0.5341, 0.5405], ["Hf", 0.6259, 0.5755, 0.1253], ["Hf", 0.2068, 0.546, 0.3632], ["Hf", 0.1608, 0.4125, 0.0556], ["Al", 0.4856, 0.7598, 0.0371], ["O", 0.654, 0.1574, 0.4728], ["O", 0.6489, 0.1898, 0.9675], ["O", 0.6463, 0.6829, 0.7455], ["O", 0.8428, 0.2596, 0.8789], ["Al", 0.601, 0.2984, 0.5708], ["O", 0.3706, 0.2408, 0.7661], ["O", 0.245, 0.8683, 0.8156], ["Hf", 0.1579, 0.6948, 0.8773], ["Hf", 0.3008, 0.0683, 0.4599], ["O", 0.1686, 0.9428, 0.4722]]}, "structure_after_r2scan": {"lattice_angstrom": [[11.753, -0.069, -0.06], [-0.069, 11.602, 0.01], [-0.06, 0.01, 11.539]], "sites_fractional": [["Al", 0.44, 0.937, 0.2365], ["O", 0.5614, 0.1755, 0.6535], ["O", 0.7965, 0.3278, 0.3095], ["O", 0.8695, 0.4377, 0.0198], ["O", 0.0288, 0.8275, 0.885], ["O", 0.365, 0.2069, 0.3824], ["Hf", 0.5307, 0.5191, 0.4592], ["Al", 0.6546, 0.375, 0.2713], ["O", 0.9841, 0.5636, 0.2559], ["Hf", 0.2574, 0.8197, 0.3657], ["O", 0.2871, 0.7161, 0.0012], ["O", 0.791, 0.0842, 0.3169], ["Hf", 0.2139, 0.8766, 0.6421], ["Hf", 0.7133, 0.1258, 0.1714], ["O", 0.2541, 0.4876, 0.1947], ["O", 0.2944, 0.388, 0.9678], ["O", 0.7522, 0.2969, 0.5943], ["Hf", 0.526, 0.1833, 0.8238], ["O", 0.6782, 0.0444, 0.7844], ["O", 0.1511, 0.1395, 0.7968], ["Hf", 0.5772, 0.5233, 0.7792], ["Al", 0.9354, 0.2998, 0.0293], ["O", 0.5518, 0.0352, 0.2404], ["O", 0.5559, 0.3512, 0.8516], ["Al", 0.2512, 0.1776, 0.6903], ["Hf", 0.6336, 0.845, 0.7995], ["O", 0.185, 0.1757, 0.5378], ["O", 0.6727, 0.4076, 0.1178], ["O", 0.1215, 0.3867, 0.3666], ["O", 0.0251, 0.3353, 0.1559], ["O", 0.3039, 0.977, 0.2981], ["O", 0.9532, 0.0769, 0.8748], ["O", 0.8059, 0.8516, 0.2559], ["O", 0.9847, 0.4073, 0.7013], ["Hf", 0.0965, 0.9887, 0.8647], ["Hf", 0.506, 0.8442, 0.4895], ["O", 0.4709, 0.021, 0.4659], ["O", 0.6831, 0.8948, 0.4692], ["O", 0.5996, 0.5181, 0.2948], ["Hf", 0.9333, 0.5985, 0.0509], ["Hf", 0.5222, 0.1649, 0.3586], ["O", 0.0675, 0.9598, 0.6748], ["Hf", 0.7091, 0.3696, 0.9473], ["O", 0.5384, 0.4288, 0.6174], ["O", 0.9608, 0.7618, 0.1286], ["O", 0.4185, 0.8807, 0.0994], ["Hf", 0.8242, 0.4492, 0.6356], ["Al", 0.3064, 0.6227, 0.1275], ["O", 0.1127, 0.7173, 0.3917], ["O", 0.1334, 0.7272, 0.693], ["Al", 0.8029, 0.9428, 0.3786], ["Hf", 0.9509, 0.7451, 0.3104], ["Hf", 0.0653, 0.5669, 0.682], ["Hf", 0.6693, 0.0352, 0.6021], ["O", 0.446, 0.8177, 0.33], ["Hf", 0.8308, 0.2168, 0.4535], ["O", 0.2009, 0.9973, 0.998], ["O", 0.7369, 0.9902, 0.0704], ["Hf", 0.8897, 0.7535, 0.8095], ["Hf", 0.7459, 0.7074, 0.5589], ["Hf", 0.7877, 0.0793, 0.9226], ["O", 0.6258, 0.5373, 0.9501], ["Hf", 0.0082, 0.245, 0.7925], ["O", 0.9819, 0.1966, 0.6259], ["O", 0.9937, 0.181, 0.4117], ["O", 0.3049, 0.0345, 0.6415], ["O", 0.557, 0.9038, 0.6549], ["O", 0.924, 0.3844, 0.4811], ["O", 0.5727, 0.3426, 0.4191], ["O", 0.266, 0.6913, 0.2538], ["O", 0.4361, 0.0641, 0.9032], ["O", 0.8225, 0.6873, 0.9514], ["O", 0.7838, 0.8834, 0.8988], ["O", 0.4908, 0.8187, 0.8946], ["O", 0.9973, 0.6185, 0.8563], ["O", 0.1849, 0.3282, 0.6911], ["Hf", 0.3097, 0.4101, 0.8022], ["O", 0.4138, 0.5404, 0.7854], ["O", 0.1346, 0.5114, 0.5371], ["Hf", 0.9622, 0.4033, 0.3008], ["Hf", 0.7869, 0.8139, 0.085], ["O", 0.19, 0.541, 0.8014], ["O", 0.8911, 0.6284, 0.6591], ["O", 0.8466, 0.1877, 0.0828], ["O", 0.7879, 0.6311, 0.1554], ["O", 0.596, 0.2419, 0.2227], ["O", 0.6254, 0.7581, 0.078], ["O", 0.7877, 0.8342, 0.6812], ["O", 0.0634, 0.3142, 0.9457], ["O", 0.9493, 0.9122, 0.4126], ["O", 0.4553, 0.6246, 0.1078], ["O", 0.8431, 0.6968, 0.4267], ["O", 0.1126, 0.5704, 0.032], ["O", 0.5705, 0.6866, 0.5059], ["Hf", 0.3467, 0.9346, 0.9483], ["Hf", 0.0159, 0.0392, 0.5209], ["O", 0.3332, 0.8089, 0.5261], ["O", 0.363, 0.5368, 0.4293], ["O", 0.8344, 0.0529, 0.5427], ["O", 0.7436, 0.4498, 0.7829], ["Hf", 0.085, 0.3252, 0.5365], ["O", 0.7148, 0.5344, 0.5372], ["Hf", 0.6288, 0.5771, 0.1229], ["Hf", 0.2067, 0.5471, 0.3664], ["Hf", 0.163, 0.4111, 0.065], ["Al", 0.4818, 0.7572, 0.0355], ["O", 0.6556, 0.155, 0.4703], ["O", 0.6535, 0.1911, 0.9637], ["O", 0.6431, 0.6833, 0.742], ["O", 0.8501, 0.2616, 0.8779], ["Al", 0.6029, 0.2971, 0.569], ["O", 0.3711, 0.2464, 0.7599], ["O", 0.2453, 0.869, 0.8172], ["Hf", 0.1587, 0.6958, 0.8841], ["Hf", 0.3018, 0.0712, 0.46], ["O", 0.1666, 0.9463, 0.4706]]}, "run_times": ["r²SCAN and HSE06 on the channel in our DFT code, 2 runs (3 to 12 atoms): 24 to 45 s each on 16 vCPUs (AMD EPYC, Intel Xeon).", "melt, quench and vibrations of the glass with PET-MAD, 6 runs (116 atoms): 1,861 to 2,797 s each on 4 vCPUs (AMD EPYC).", "r²SCAN relaxation of the glass in our DFT code, 6 runs (116 atoms): 190 to 754 s each on 16 vCPUs (AMD EPYC, Intel Xeon).", "levels of the glass in our DFT code, once with HSE06 and twice with dielectric-dependent PBE0, 6 runs (116 atoms): 586 to 992 s each on 16 vCPUs (AMD EPYC, Intel Xeon).", "melt and quench of the film with PET-MAD, 16 runs (128 atoms): 2,129 to 2,770 s each on 4 vCPUs (AMD EPYC).", "relaxation of the sheet on the film with PET-MAD and D3, 16 runs (164 atoms): 267 to 908 s each on 4 vCPUs (AMD EPYC, Intel Xeon).", "r²SCAN+rVV10 relaxation of the stack in our DFT code, 16 runs (164 atoms): 98 to 241 s each on 16 vCPUs (AMD EPYC, Intel Xeon)."]}